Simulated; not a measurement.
{"series": "Core levels of the products of the adsorption of NH2 on the metals, nitrides and oxides that meet in selective deposition", "what_changes": "the surface", "about": "These values are gathered from the members' own records, and the series may have further members that aren't given here. A pair of members is compared in the methods that have both. The methods disagree on it if two put it in opposite orders, each by more than any stated margin, and it's otherwise too close to tell if one is within that margin. Signs are counted likewise. A percentage is null where the mean size is within the margin. Agreement between methods doesn't show that they're right.", "quantities": [{"quantity": "N 1s binding energy from the Fermi level, in eV", "methods_and_checks": ["Plane-wave PAW DFT in VASP 6.6.1, as the difference of total energies with and without a core hole, corrected on a surface for the hole's periodic images. Each functional takes the same structure, which r²SCAN+rVV10 in our DFT code relaxed, mostly from a learned potential's proposal. Each element's binding energies are tied to one measured line, so the functionals' agreement on their size shows little, and it's their changes between members that test them. The runs have a frozen core, and on our test molecules r²SCAN's 2p shifts of Al, Si, P and S were on average 6 to 7% larger than all-electron PySCF's, by up to 0.6 eV, and some metals' were off by as large a share or more. A small shift whose initial- and final-state parts nearly cancel can be off by a larger one. A member with unlike atoms of an element gives the sort that its note names. Unless the quantity names an element, that atom can be of another element from one member to the next, as the one that binds comes first. Outside metals each face has its own zero, its vacuum level, so a change of binding energy between faces includes that of their potentials, and spectra wouldn't show it as it stands. Members can differ in their site and coverage, and their own records have the known errors."], "members": [{"member": "bare W(110)", "note": "1s of N in NH, bonded to H, and to 3 W of the surface; its sort is unchecked against measurements", "r²SCAN": 397.44, "RPBE": 397.52, "PBEsol": 397.67}, {"member": "TiN(111), with a full layer of O in the places of the next N, and H on one O in three", "note": "1s of N in NH3 (which has no bond to the surface), bonded to 3 H; its own record has a doubt; its sort is unchecked against measurements", "r²SCAN": 400.84, "RPBE": 400.65, "PBEsol": 400.65}], "agreement": {"margin": 0.1, "all methods": {"on_each_member's_sign": {"agree": 2, "disagree": 0}, "on_each_pair's_order": {"agree": 1, "disagree": 0}}, "RPBE against r²SCAN": {"on_each_member's_sign": {"agree": 2, "disagree": 0}, "on_each_pair's_order": {"agree": 1, "disagree": 0}, "mean_difference": -0.055, "mean_absolute_difference_as_percent_of_the_mean_size": 0.0, "mean_absolute_difference_in_changes_between_members_as_percent_of_their_mean_size": 7.9}, "PBEsol against r²SCAN": {"on_each_member's_sign": {"agree": 2, "disagree": 0}, "on_each_pair's_order": {"agree": 1, "disagree": 0}, "mean_difference": 0.02, "mean_absolute_difference_as_percent_of_the_mean_size": 0.1, "mean_absolute_difference_in_changes_between_members_as_percent_of_their_mean_size": 12.4}}}]}